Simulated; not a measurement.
{"material": "amorphous SiO₂/largely crystalline HfO₂ with an oxide layer of 50% Cs and 50% Gd", "family": "dipole layers between amorphous silica and largely crystalline hafnia", "design": {"dopant": "Gd", "codopant": "Cs", "share": 50}, "added_cations_1e14_per_cm2": {"Cs": 3.63, "Gd": 3.63}, "method": "Learned potentials made this structure. NEP89 quenched the two films, and PET-MAD relaxed them, and then, with every mass set to 25 u, melted the middle of the stack at 5000 K, held it at 3200 K for 4.5 ps, cooled it to 1400 K in 9 ps and then to 100 K, and relaxed it. r²SCAN in VASP at 420 eV (PAW, Γ point, dipole correction) then relaxed it for up to 12 steps, towards 0.12 eV/Å. Atoms tagged 0 stayed where the potentials put them, and those tagged 2 moved as one body. A threshold shift is the vacuum step of a blank, which is the same stack with a layer of HfO₂, less this stack's. The learned potential is poor for open 4f shells, so it melted Y in place of Gd, and only the DFT relaxation tells the two apart. There Gd is trivalent, with its 4f electrons held in the core, so their levels are left out of the gap. Our DFT code has no PAW file of Eu, Gd or Yb with 4f in the core, so VASP calculated these cells. The undoped ones are our DFT code's.", "check_against_measurements": "This method missed its check: for six elements, differences between mean shifts were 0.32 V off, where 0.25 was allowed and predicting no change gives 0.44. That supports a large change's direction, and not its size. The other quantities are unchecked. No measured shift was compared for Cs. Measured with Gd alone, in other stacks: about −0.35 V from a cap of unknown dose, though +0.11 V without the gate's silicon overlayer (Caraveo-Frescas et al., Applied Physics Letters, 2012).", "limits": "There is no silicon channel, gate metal or fixed charge, and the layer was put at the interface by hand. The potentials have no explicit long-range electrostatics. PET-MAD's energies favour large dipoles more than r²SCAN's do, so it probably exaggerates differences between layers. The slab's free faces can set its gap. The melt's height is fixed by an assumed volume for each oxide, which the added thickness mostly repeats.", "note": "This is one small glass. Its step scatters from glass to glass by 0.6 to 1.2 V, depending on the layer, so only the mean of many is a prediction. A state's shares are of its weight inside VASP's PAW spheres, and another division would give other shares.", "zero_of_the_shifts": "The blank only adds HfO₂ to HfO₂, which should shift nothing, yet its vacuum step lies 0.26 ± 0.05 V from that of the stack with no layer, for an unknown cause. So the zero of these shifts is unsure by about that much, and those from the blank were mostly more negative than the measured ones.", "threshold_shift_of_all_cells_V": {"mean": -1.103, "standard_error": 0.09, "cells": 126, "mean_from_the_stack_with_no_layer": -0.842}, "r2SCAN": {"vacuum_step_hafnia_less_silica_eV": 0.026, "slab_gap_eV": 3.583, "highest_filled_state_shares": {"O": 0.92, "Si": 0.0, "Hf": 0.05, "Gd": 0.03, "Cs": 0.0}, "lowest_empty_state_shares": {"O": 0.48, "Si": 0.22, "Hf": 0.05, "Gd": 0.19, "Cs": 0.07}, "threshold_shift_V": -1.454, "largest_force_left_eV_per_angstrom": 0.092, "dopants": {"Cs": {"effective_coordination_number": 5.81, "oxygen_bond_angstrom": 3.104, "share_of_its_oxygens_on_Si": 0.68, "share_of_its_oxygens_on_Hf": 0.32}, "Gd": {"effective_coordination_number": 4.91, "oxygen_bond_angstrom": 2.264, "share_of_its_oxygens_on_Si": 0.38, "share_of_its_oxygens_on_Hf": 0.62}}, "Si_O_Si_bridges": 45, "oxygens_on_one_Si": 6, "O_O_bonds": 0}, "structure_from_the_learned_potentials": {"cell_angstrom": [10.5, 10.5, 30.0], "elements": "O Si Si Si O O O Si O O O Si Si O Si O Si Si Si O Si O O Si O O O Si Si O O O O O Si O O Si O O Si O O O O Si O O Si O O O O Si O Si O O O Si Si O O Si O O O O O O O O O O O O O O O Hf O O O Hf O O O Hf O O Hf O Hf O O O O Hf O O O Hf O O Hf O O Hf Hf Hf O O O Hf O Hf O O O O O Hf Hf Hf Hf O O O Hf Hf O O Hf O O O Hf Hf Hf O Hf O O O Gd O O O Cs Gd O Gd O O O Cs Gd Cs O Cs", "tags": "0011110000011011100100011010011000111010011111001101010011111000110111101221211111121212122121112112222112212112212122121212211112221222112122211111111111111111", "positions_angstrom": [[3.377, 3.662, 5.956], [4.443, 4.417, 6.94], [6.952, 6.283, 9.151], [3.273, 2.145, 11.454], [7.854, 6.581, 12.707], [2.235, 7.299, 11.886], [4.053, 10.207, 8.405], [3.452, 9.07, 7.402], [10.32, 10.194, 5.77], [0.429, 7.787, 7.053], [9.6, 4.135, 7.268], [1.971, 0.043, 13.478], [4.603, 10.118, 9.925], [0.727, 4.237, 5.312], [5.005, 6.779, 14.27], [3.864, 0.896, 10.605], [0.988, 8.248, 11.426], [1.226, 7.245, 8.401], [0.24, 4.218, 8.386], [4.794, 7.252, 12.662], [5.361, 7.169, 6.884], [0.87, 9.965, 8.225], [9.397, 2.346, 5.279], [8.461, 7.586, 11.608], [0.591, 1.266, 10.154], [4.699, 8.564, 6.498], [7.758, 1.368, 11.337], [9.644, 3.925, 5.681], [10.428, 0.563, 8.9], [1.343, 9.693, 12.118], [8.99, 10.427, 9.485], [4.219, 6.012, 6.817], [7.773, 5.666, 7.912], [6.551, 6.678, 5.892], [0.372, 2.684, 10.891], [5.931, 5.409, 14.052], [10.256, 3.751, 9.84], [0.819, 9.331, 6.724], [3.56, 6.656, 14.957], [2.749, 7.837, 8.24], [1.814, 3.294, 6.159], [8.007, 7.001, 10.15], [1.901, 3.054, 11.255], [2.92, 1.382, 12.876], [8.45, 4.818, 14.678], [3.804, 7.294, 11.403], [6.019, 4.172, 6.547], [0.948, 5.666, 8.498], [7.76, 10.435, 10.558], [6.232, 10.276, 9.982], [9.992, 1.498, 7.646], [10.062, 7.654, 11.995], [1.41, 1.772, 5.749], [4.582, 4.559, 9.972], [2.364, 9.515, 6.274], [7.235, 5.285, 6.402], [2.955, 9.696, 14.417], [4.348, 3.362, 11.094], [0.784, 7.961, 9.827], [8.268, 2.438, 12.486], [7.454, 5.169, 13.487], [4.112, 3.984, 8.465], [5.928, 7.349, 8.412], [10.37, 1.303, 6.065], [6.138, 5.061, 9.865], [9.886, 2.685, 12.159], [1.483, 3.366, 7.757], [7.957, 9.161, 11.604], [4.16, 8.714, 10.639], [7.516, 3.885, 12.418], [3.846, 5.942, 10.465], [8.346, 4.826, 5.286], [8.636, 9.854, 16.837], [3.387, 5.375, 22.904], [10.386, 0.124, 22.9], [0.027, 1.515, 18.859], [6.885, 7.902, 22.713], [6.843, 1.477, 18.949], [3.112, 4.073, 18.794], [3.381, 7.832, 20.62], [5.067, 6.749, 21.142], [1.596, 1.428, 21.005], [3.138, 6.596, 19.077], [10.386, 3.901, 24.289], [2.139, 9.594, 17.66], [8.635, 2.608, 24.661], [10.396, 4.251, 19.031], [1.636, 1.238, 23.183], [3.434, 1.209, 19.075], [5.135, 7.86, 24.669], [3.387, 3.9, 24.286], [8.684, 4.131, 20.964], [5.138, 1.237, 23.183], [8.368, 6.102, 17.34], [1.833, 9.165, 20.574], [8.67, 1.51, 20.882], [3.385, 2.649, 22.7], [8.661, 0.53, 18.537], [5.176, 1.493, 21.029], [1.64, 5.048, 24.72], [3.386, 0.122, 22.897], [8.636, 6.493, 23.2], [1.635, 2.607, 24.654], [5.179, 3.972, 20.295], [1.597, 5.277, 19.519], [8.636, 10.304, 24.717], [10.387, 5.377, 22.908], [6.674, 7.965, 20.603], [10.385, 9.157, 24.296], [1.518, 0.151, 19.22], [5.852, 7.931, 15.076], [5.136, 2.606, 24.655], [10.379, 2.653, 22.702], [8.709, 5.553, 19.334], [5.137, 5.046, 24.719], [0.017, 8.085, 20.582], [10.377, 7.904, 22.714], [8.633, 7.861, 24.675], [0.042, 6.757, 19.115], [6.885, 2.65, 22.701], [6.761, 6.543, 19.259], [8.636, 1.24, 23.186], [6.982, 2.916, 20.495], [5.138, 6.489, 23.197], [6.888, 3.9, 24.288], [7.217, 9.374, 19.221], [4.887, 9.163, 20.338], [1.68, 3.923, 20.942], [5.294, 0.215, 19.117], [3.386, 9.156, 24.292], [6.888, 5.376, 22.905], [1.637, 10.303, 24.714], [10.345, 2.804, 20.551], [5.135, 10.302, 24.715], [1.633, 7.861, 24.667], [8.638, 5.048, 24.721], [4.944, 5.358, 18.589], [3.463, 2.766, 20.488], [6.886, 9.155, 24.295], [5.468, 4.34, 17.037], [1.636, 6.49, 23.197], [6.887, 0.122, 22.9], [3.384, 7.9, 22.712], [8.642, 7.105, 20.957], [9.338, 0.864, 15.379], [10.046, 9.622, 19.429], [7.463, 4.025, 18.837], [0.722, 0.633, 14.309], [1.046, 5.139, 13.603], [3.71, 8.577, 16.364], [8.07, 1.711, 13.891], [7.599, 4.07, 16.656], [5.215, 9.943, 17.289], [1.607, 6.671, 21.131], [4.994, 7.126, 17.518], [3.374, 2.39, 16.288], [6.901, 7.994, 17.213], [0.166, 7.714, 16.382], [8.689, 2.058, 16.975], [5.701, 10.352, 13.508]]}, "structure_after_r2SCAN": {"cell_angstrom": [10.5, 10.5, 30.0], "elements": "O Si Si Si O O O Si O O O Si Si O Si O Si Si Si O Si O O Si O O O Si Si O O O O O Si O O Si O O Si O O O O Si O O Si O O O O Si O Si O O O Si Si O O Si O O O O O O O O O O O O O O O Hf O O O Hf O O O Hf O O Hf O Hf O O O O Hf O O O Hf O O Hf O O Hf Hf Hf O O O Hf O Hf O O O O O Hf Hf Hf Hf O O O Hf Hf O O Hf O O O Hf Hf Hf O Hf O O O Gd O O O Cs Gd O Gd O O O Cs Gd Cs O Cs", "tags": "0011110000011011100100011010011000111010011111001101010011111000110111101221211111121212122121112112222112212112212122121212211112221222112122211111111111111111", "positions_angstrom": [[3.377, 3.662, 5.956], [4.443, 4.417, 6.94], [6.977, 6.315, 9.15], [3.355, 2.171, 11.41], [7.881, 6.627, 12.587], [2.272, 7.304, 11.86], [4.053, 10.207, 8.405], [3.452, 9.07, 7.402], [10.32, 10.194, 5.77], [0.429, 7.787, 7.053], [9.6, 4.135, 7.268], [2.08, 0.03, 13.347], [4.64, 10.122, 9.906], [0.727, 4.237, 5.312], [5.144, 6.621, 14.08], [3.965, 0.944, 10.552], [1.037, 8.26, 11.395], [1.226, 7.245, 8.401], [0.24, 4.218, 8.386], [4.898, 7.081, 12.482], [5.361, 7.169, 6.884], [0.87, 9.965, 8.225], [9.397, 2.346, 5.279], [8.517, 7.647, 11.541], [0.609, 1.262, 10.136], [4.699, 8.564, 6.498], [7.804, 1.398, 11.218], [9.644, 3.925, 5.681], [10.428, 0.563, 8.9], [1.413, 9.733, 11.987], [9.004, 10.394, 9.43], [4.219, 6.012, 6.817], [7.773, 5.666, 7.912], [6.551, 6.678, 5.892], [0.42, 2.674, 10.879], [6.108, 5.269, 13.898], [10.278, 3.74, 9.84], [0.819, 9.331, 6.724], [3.703, 6.464, 14.761], [2.749, 7.837, 8.24], [1.814, 3.294, 6.159], [8.069, 7.073, 10.073], [1.959, 3.038, 11.201], [3.033, 1.389, 12.815], [8.707, 4.757, 14.336], [3.822, 7.276, 11.324], [6.019, 4.172, 6.547], [0.948, 5.666, 8.498], [7.78, 10.446, 10.502], [6.267, 10.253, 9.919], [9.992, 1.498, 7.646], [10.099, 7.725, 11.978], [1.41, 1.772, 5.749], [4.596, 4.593, 9.948], [2.364, 9.515, 6.274], [7.235, 5.285, 6.402], [3.053, 9.582, 14.178], [4.398, 3.417, 11.092], [0.784, 7.952, 9.812], [8.292, 2.484, 12.356], [7.615, 5.151, 13.255], [4.112, 3.984, 8.465], [5.928, 7.349, 8.412], [10.37, 1.303, 6.065], [6.144, 5.119, 9.877], [9.942, 2.637, 12.147], [1.483, 3.366, 7.757], [7.996, 9.209, 11.577], [4.184, 8.728, 10.624], [7.612, 3.938, 12.117], [3.786, 5.957, 10.338], [8.346, 4.826, 5.286], [8.665, 9.732, 16.496], [3.431, 5.249, 22.43], [10.43, -0.002, 22.427], [0.088, 1.388, 18.45], [6.93, 7.777, 22.24], [6.87, 1.366, 18.538], [3.184, 3.981, 18.403], [3.409, 7.716, 20.162], [5.082, 6.605, 20.647], [1.642, 1.314, 20.576], [3.115, 6.529, 18.572], [10.431, 3.775, 23.815], [2.147, 9.46, 17.324], [8.679, 2.482, 24.187], [10.468, 4.118, 18.579], [1.68, 1.112, 22.709], [3.462, 1.088, 18.694], [5.18, 7.734, 24.195], [3.431, 3.774, 23.812], [8.756, 3.997, 20.521], [5.182, 1.111, 22.709], [8.448, 5.951, 16.93], [1.865, 9.028, 20.164], [8.715, 1.377, 20.394], [3.429, 2.523, 22.226], [8.696, 0.418, 18.232], [5.222, 1.378, 20.579], [1.684, 4.922, 24.246], [3.43, -0.004, 22.424], [8.68, 6.367, 22.727], [1.68, 2.481, 24.18], [5.238, 3.849, 19.881], [1.637, 5.16, 19.079], [8.681, 10.178, 24.243], [10.431, 5.251, 22.434], [6.704, 7.822, 20.168], [10.43, 9.031, 23.822], [1.55, 0.037, 18.858], [6.005, 7.79, 14.816], [5.18, 2.48, 24.181], [10.423, 2.527, 22.228], [8.778, 5.409, 18.922], [5.181, 4.921, 24.245], [0.064, 7.945, 20.146], [10.422, 7.778, 22.24], [8.678, 7.735, 24.202], [0.089, 6.629, 18.674], [6.929, 2.525, 22.227], [6.879, 6.374, 18.879], [8.68, 1.115, 22.712], [7.023, 2.8, 20.054], [5.183, 6.363, 22.723], [6.932, 3.774, 23.815], [7.25, 9.278, 18.855], [4.916, 9.02, 19.892], [1.72, 3.795, 20.489], [5.336, 0.109, 18.738], [3.431, 9.03, 23.818], [6.932, 5.25, 22.432], [1.682, 10.177, 24.24], [10.41, 2.692, 20.104], [5.179, 10.177, 24.241], [1.678, 7.735, 24.194], [8.682, 4.923, 24.247], [4.977, 5.278, 18.24], [3.508, 2.659, 20.061], [6.931, 9.029, 23.821], [5.49, 4.298, 16.68], [1.681, 6.364, 22.723], [6.931, -0.003, 22.427], [3.428, 7.775, 22.238], [8.702, 6.975, 20.517], [9.368, 0.762, 15.085], [10.079, 9.509, 19.062], [7.528, 3.891, 18.421], [0.873, 0.667, 14.185], [1.334, 4.912, 13.67], [3.756, 8.444, 16.162], [7.975, 1.837, 13.778], [7.622, 3.917, 16.241], [5.218, 9.946, 16.884], [1.662, 6.532, 20.669], [5.129, 7.101, 17.298], [3.473, 2.242, 15.991], [7.094, 7.839, 16.857], [0.21, 7.632, 15.968], [8.738, 1.926, 16.683], [5.769, 10.331, 13.552]]}, "run_times": ["melt and quench of 2 cells with the learned potential PET-MAD, 64 runs (160 atoms): 2,176 to 5,678 s each on 4 vCPUs (AMD EPYC, Intel Xeon).", "r²SCAN relaxation in VASP, 126 runs (160 atoms): 1,190 to 7,216 s each on 16 vCPUs (AMD EPYC, Intel Xeon).", "HSE06 single point in VASP, 4 runs (160 atoms): 1,273 to 1,780 s each on 16 vCPUs (AMD EPYC, Intel Xeon)."]}